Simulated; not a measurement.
{"formula": "Sc5In2Te2", "space_group": "Cmce", "property": "magnetic moments under pressure", "method": {"name": "r²SCAN, from cells of slightly less and more volume with the shape and atoms relaxed, at 0 K", "program": "dft", "known_error": "In our tests of r²SCAN on three strongly magnetic metals, the net moment's fall with pressure was within 12% of the measured one in two of them, but three times too small in YFe₂, and in 29 crystals whose d ln m/d ln V was 1 or more, another meta-GGA found no magnetic order in half, and typically differed by a factor of two in the rest."}, "notes": ["The values leave out spin–orbit coupling.", "The remaining notes are on the crystal's structure and ground state.", "r²SCAN can give a metal moments that are too large, or that the real one lacks, and can choose the wrong order."], "structure": {"cell": {"a": 14.63, "b": 7.7, "c": 7.691}, "sites": [["Sc", "4a", 0, 0, 0], ["Sc", "16g", 0.134, 0.1658, 0.3327], ["In", "8f", 0, 0.1329, 0.6313], ["Te", "8d", 0.2039, 0, 0]], "relaxed_in": "r²SCAN", "starting_structure": "a guess, made by putting other elements into another crystal's structure, and relaxing or resizing it with learned potentials"}, "values": {"log_moment_slope_with_log_volume": 0.19, "hydrostatic_bulk_modulus_GPa": 68.7}, "ground_state": {"method": "r²SCAN", "program": "dft", "energy_above_hull_meV_per_atom": 8, "magnetic_order": "ferromagnetic"}, "notes_on_the_results": {"notes": ["With 2% less and more volume (steps of 0.02 in ln V), and the shape and atoms relaxed, in the same magnetic order, the pressure changes by +1.43 and −1.31 GPa, which is a bulk modulus of 68.7 GPa. Each 1% of volume changes a by 0.33%, b by 0.34% and c by 0.34%.", "The integral of the spin density's size, which is 0.38 μB per atom, changes by −0.37% when squeezed and by +0.37% when stretched, so d ln m/d ln V is 0.19. The net moment doesn't change."]}, "run_times": {"this_property": ["r²SCAN relaxation in a fixed cell, 6 runs (18 atoms, 200 k-points, spin-polarised): from 40 s (1 step) to 88 s (4 steps) on 16 vCPUs (AMD EPYC), summing to 6.7 min."]}}